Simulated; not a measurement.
{"formula": "Cu2MgSiTeSe3", "space_group": "Cm", "property": "surface energy and band edges", "of": {"face": "(1 1 0)", "terminations": ["half a plane of Se, with Mg at 0.72 Å beneath it as cut", "half a plane of Se, with Cu at 0.66 Å, Se at 1.29 Å and Si at 1.78 Å beneath it as cut"]}, "method": {"name": "r²SCAN on a slab", "program": "dft"}, "notes": ["The cut leaves half of one plane on each side, and a face that ends in a whole plane can have very different values.", "The cut breaks 4.2 Mg–Se (2.59 to 2.61 Å), 2.8 Cu–Se (2.42 to 2.43 Å), 2.8 Cu–Te (2.55 Å) and 1.4 Si–Se (2.32 Å) bonds per nm², for the two new faces together.", "The slab's two sides differ, so its energy and stress are their means, and any pair of numbers is in the order of the terminations.", "The slab is bare and stoichiometric. A learned potential (PET-OMat) chose its cut.", "The values leave out spin–orbit coupling.", "The remaining notes are on the crystal's structure and ground state.", "r²SCAN puts Cu's and Ag's filled d levels too high, so such a compound's gap is typically 0.6 to 1.1 eV too narrow, and can close."], "caution": "Some of these results are doubtful; see the notes after them.", "values": {"mean_surface_energy_J_per_m2": null, "ionisation_energy_eV": null, "electron_affinity_eV": null}, "structure": {"cell": {"a": 8.221, "b": 8.182, "c": 6.846, "beta": 125.95}, "sites": [["Cu", "4b", 0, 0.2374, 0], ["Mg", "2a", 0.4959, 0, 0.4671], ["Si", "2a", 0.9797, 0, 0.4823], ["Te", "2a", 0.3571, 0, 0.7535], ["Se", "2a", 0.885, 0, 0.7397], ["Se", "4b", 0.3611, 0.2746, 0.2292]], "relaxed_in": "r²SCAN", "starting_structure": "a calculated one from the Open Quantum Materials Database", "slab": {"atoms": 64, "thickness_A": 20.7, "surface_cell": {"a": 6.85, "b": 10.74, "gamma": 100.8}}}, "ground_state": {"method": "r²SCAN", "program": "dft", "energy_above_hull_meV_per_atom": 49, "magnetic_order": "none"}, "notes_on_the_results": {"notes": ["As cut, the slab has an electric field inside, from a polar cut or from charge that passes between its sides, and it wasn't relaxed. Another termination of this face needn't have one. Such a field tilts a slab's levels, and makes its energy depend on its thickness. So its figures are unreliable, and none is given as a value."], "on_the_method": {"known_error": "None applies, since it gives no value."}}, "run_times": {"this_property": ["The learned potential PET-OMat, first guess at the structure, which DFT may not use (8 atoms): 12 s on 4 vCPUs (AMD EPYC).", "The learned potential PET-OMat, screening and relaxations of candidate slabs, 3 runs (at most 128 atoms): from 57 s (1 face) to 3.0 min (13 faces) on 16 vCPUs (AMD EPYC), summing to 5.0 min.", "r²SCAN single point, 19 runs: from 13 s (32 atoms, 16 k-points, cell with vacuum) to 6.0 min (64 atoms, 48 k-points, cell with vacuum) on 16 vCPUs, summing to 33 min.", "r²SCAN single point, 6 runs: from 14 s (8 atoms, 80 k-points) to 63 s (24 atoms, 16 k-points, cell with vacuum) on 4 vCPUs (Intel Xeon), summing to 3.9 min.", "r²SCAN relaxation in a fixed cell (24 atoms, 9 k-points, cell with vacuum, 4 steps): 34 s on 4 vCPUs (AMD EPYC 9R45).", "r²SCAN relaxation in a fixed cell, 5 runs (cell with vacuum): from 35 s (32 atoms, 9 k-points, 4 steps) to 87 s (48 atoms, 6 k-points, 6 steps) on 16 vCPUs, summing to 4.8 min.", "r²SCAN single point with band energies, 3 runs (cell with vacuum): from 40 s (32 atoms, 16 k-points, bands at 38 k-points) to 3.3 min (64 atoms, 6 k-points, bands at 17 k-points) on 16 vCPUs, summing to 5.1 min.", "r²SCAN single point with band energies, 2 runs (8 atoms, bands at 1 k-point): 10 s (45 k-points) and 14 s (75 k-points) on 4 vCPUs (Intel Xeon).", "HSE06 single point with band energies (8 atoms, 75 k-points, bands at 4 k-points): 34 s on 16 vCPUs (AMD EPYC).", "HSE06 single point, 3 runs (cell with vacuum): from 86 s (24 atoms, 9 k-points) to 2.7 min (48 atoms, 4 k-points) on 16 vCPUs (Intel Xeon), summing to 6.5 min.", "Together these used 15 vCPU-hours.", "These runs were for 5 cuts of its faces together."]}}